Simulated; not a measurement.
{"formula": "Sr4Sn3O10", "space_group": "I4/mmm", "property": "band gap under pressure", "method": {"name": "r²SCAN, from cells of slightly less and more volume with the shape and atoms relaxed, at 0 K", "program": "dft", "known_error": "In our tests of r²SCAN on nine mostly stiff crystals without moments, the gap's dE/d ln V was on average 1.0 eV from the measured one and its dE/dP 7 meV per GPa, though a soft crystal's error per GPa can be many times that."}, "notes": ["The slopes leave out spin–orbit coupling, which can change them.", "The remaining notes are on the crystal's structure and ground state.", "The gap in r²SCAN is typically 20 to 30% too narrow, by our tests."], "structure": {"cell": {"a": 4.063, "c": 28.777}, "sites": [["Sr", "4e", 0, 0, 0.2963], ["Sr", "4e", 0, 0, 0.4304], ["Sn", "2a", 0, 0, 0], ["Sn", "4e", 0, 0, 0.1416], ["O", "4c", 0, 0.5, 0], ["O", "4e", 0, 0, 0.0706], ["O", "4e", 0, 0, 0.2127], ["O", "8g", 0, 0.5, 0.14]], "relaxed_in": "r²SCAN", "starting_structure": "a calculated one from the Open Quantum Materials Database"}, "values": {"gap_slope_with_pressure_meV_per_GPa": 79.7, "gap_slope_with_log_volume_eV": -11.7, "least_direct_gap_slope_with_log_volume_eV": -12.2, "hydrostatic_bulk_modulus_GPa": 147}, "ground_state": {"method": "r²SCAN", "program": "dft", "energy_above_hull_meV_per_atom": 20, "band_gap_eV": 2.67, "band_gap_with_spin_orbit_eV": 2.67, "magnetic_order": "none"}, "notes_on_the_results": {"notes": ["With 2% less and more volume (steps of 0.02 in ln V), and the shape and atoms relaxed, the pressure changes by +3.08 and −2.80 GPa, which is a bulk modulus of 147 GPa. Each 1% of volume changes a by 0.34% and c by 0.32%.", "The r²SCAN gap changes by +238 meV when squeezed and by −230 meV when stretched, so dE/d ln V is −11.71 eV and dE/dP is 79.7 meV per GPa.", "The least direct gap changes by +249 meV when squeezed and by −240 meV when stretched, so its dE/d ln V is −12.23 eV and its dE/dP is 83.2 meV per GPa."]}, "run_times": {"this_property": ["r²SCAN relaxation in a fixed cell, 5 runs (17 atoms, 243 k-points): from 17 s (3 steps) to 40 s (7 steps) on 16 vCPUs, summing to 1.9 min.", "r²SCAN single point with band energies, 3 runs (17 atoms, 49 k-points, bands at 35 k-points): 9 s each on 4 vCPUs (AMD EPYC), summing to 27 s.", "Together these used 33 vCPU-minutes."]}}